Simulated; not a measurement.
{"material": "amorphous Zr₆₇Hf₃₃ oxynitride with 38% N", "family": "amorphous high-κ oxides", "design": {"base": "Zr", "second": "Hf", "second_percent": 33, "third": null, "third_percent": 0, "fourth": null, "fourth_percent": 0, "nitrogen": 38}, "nominal_atomic_percent": {"Hf": 12.31, "N": 23.82, "O": 38.87, "Zr": 24.99}, "method": "One cell of this glass, which learned potentials quenched from the melt and DFT then relaxed. One cell's values scatter about the glass's. Springs kept the hot anions from pairing. So fast a quench leaves more disorder than a real glass has, and the composition may really crystallise or unmix. VASP then calculated the cells in r²SCAN+rVV10 at one k-point, without spin. A cell counts as relaxed if no force is over 0.15 eV/Å. A learned potential proposes how the ions follow a strain or a field, and directions in which it slides are pinned. That can leave one cell's modulus a fifth too high. The moduli are Voigt's averages, an upper bound. Neighbours are counted within 1.32 times the cation's usual distance to its three nearest anions, and their means are over the cations. The mean bond length averages each kind of bond's median. The formation energy is from the elements' crystals and molecules, whose runs had their own cutoff and k-meshes, with no correction. The electrons' responses are plain r²SCAN's. The spectrum is of independent electrons on a finer mesh, with the empty bands raised by HSE06's shift. Tauc's line is fitted where α is 30,000 to 200,000 per cm, and no gap is given where it ends well below the cells' lowest transitions. The index is at 633 nm, from ε∞ in a finite field, with that spectrum's dispersion.", "check_against_measurements": {"summary": "Against measurements on dense films and bulk glasses of oxides and oxynitrides, this method's mean error, and its root-mean-square error in a change, were: density 1% low and 5% (45 cases); Young's modulus 18% low and 21% (29 cases); index 1% high and 3% (34 cases); dielectric constant κ 3% low and 37% (76 cases); Tauc gap 13% low and 23% (31 cases, and 1 with no value). Over amorphous materials of all sorts, they were 1% high and 2% for 50 bond lengths, and 1% high and 13% for 53 coordination numbers. No formation energy or thermal conductivity was compared.", "properties": {"density": {"bar": "met", "least_change_taken_as_resolved": "12%"}, "Young's modulus": {"bar": "missed, with an error in a change of 21% (23% among films), against a bar of 11% and 64% for predicting no change", "least_change_taken_as_resolved": "26%"}, "refractive index": {"bar": "missed, with an error in a change of 4.1% among films, against a bar of 3.5% and 19% for predicting no change", "least_change_taken_as_resolved": "7%"}, "dielectric constant κ": {"bar": "missed, with an error in a change of 37% (45% among films), against a bar of 15% and 90% for predicting no change", "least_change_taken_as_resolved": "57%"}, "Tauc gap": {"bar": "missed, with an error in a change of 23%, against a bar of 9% and 39% for predicting no change", "least_change_taken_as_resolved": "26%"}, "mean bond length": {"bar": "missed, with an error in a change of 2.7% among films, against a bar of 2% and 22% for predicting no change", "least_change_taken_as_resolved": "4%"}, "mean coordination number": {"bar": "missed, with an error in a change of 13% (15% among films), against a bar of 10% and 69% for predicting no change", "least_change_taken_as_resolved": "17%"}}}, "known_limit": "In the comparison with measurements, five of nine films with much La or Zr had a calculated κ of 1.6 to 1.8 times the measured one, though two of LaLuO₃ had a third too little. So a rise in κ that comes from adding either may not be real.", "atoms_in_the_cell": {"Hf": 12, "N": 24, "O": 38, "Zr": 25}, "density_g_per_cm3": 6.842, "youngs_modulus_gpa": 145.855, "mean_coordination": 5.973, "mean_bond_length_angstrom": 2.149, "formation_energy_ev_per_atom": -2.849, "static_dielectric_constant": 24.45, "refractive_index": 2.465, "tauc_gap_ev": 3.078, "bulk_modulus_gpa": 134.571, "shear_modulus_gpa": 55.275, "electronic_dielectric_constant": 5.689, "hse06_gap_between_levels_at_gamma_ev": 3.509, "failures": [], "structure_from_the_learned_potential": {"cubic_cell_side_angstrom": 10.936, "positions_angstrom": {"Hf": [[3.524, 5.681, 3.731], [8.584, 6.861, 7.626], [7.697, 9.113, 2.221], [6.011, 8.491, 5.15], [6.783, 6.083, 3.22], [8.333, 1.312, 2.794], [5.945, 3.995, 0.809], [4.371, 8.256, 2.192], [4.405, 0.029, 6.115], [0.535, 9.382, 8.252], [3.028, 2.516, 4.49], [0.254, 3.677, 3.091]], "N": [[8.889, 10.346, 3.362], [1.094, 8.484, 6.442], [7.654, 1.938, 4.748], [3.073, 9.891, 2.798], [6.368, 1.931, 2.077], [5.6, 5.703, 10.375], [9.596, 5.015, 7.219], [7.521, 7.796, 9.418], [2.812, 6.889, 2.139], [2.131, 5.503, 10.186], [7.11, 3.076, 10.292], [5.05, 7.066, 3.971], [0.752, 10.412, 4.485], [10.909, 5.014, 1.488], [7.667, 4.93, 1.608], [4.77, 1.312, 4.399], [0.543, 2.42, 1.407], [2.175, 8.571, 9.102], [7.78, 10.173, 0.485], [4.322, 3.997, 5.114], [4.243, 5.902, 7.696], [1.212, 3.001, 7.091], [1.676, 2.922, 9.799], [3.888, 9.049, 5.711]], "O": [[8.876, 1.705, 0.849], [5.263, 4.647, 2.731], [1.327, 5.996, 7.542], [0.53, 10.695, 1.089], [4.984, 0.282, 0.228], [7.626, 7.816, 4.008], [1.116, 0.312, 7.694], [0.21, 7.737, 3.866], [10.301, 10.616, 9.564], [6.311, 7.481, 1.624], [9.534, 2.258, 6.622], [2.346, 6.59, 5.112], [0.923, 2.079, 4.241], [3.97, 3.619, 0.393], [2.727, 1.215, 6.016], [9.535, 10.643, 6.384], [4.222, 0.391, 8.094], [8.864, 5.307, 10.062], [9.265, 3.096, 3.193], [3.019, 1.705, 2.507], [10.485, 4.916, 4.601], [9.963, 3.03, 9.609], [4.261, 3.198, 8.146], [9.831, 8.242, 8.498], [9.474, 7.539, 5.947], [6.986, 5.36, 7.906], [4.029, 8.563, 0.216], [6.789, 7.581, 6.727], [7.018, 2.861, 7.171], [2.274, 0.414, 9.97], [4.604, 8.66, 8.353], [7.519, 0.337, 8.822], [5.838, 9.715, 3.044], [7.133, 4.735, 4.829], [8.892, 7.555, 1.514], [6.412, 10.433, 6.006], [2.277, 4.119, 3.136], [0.479, 7.937, 0.485]], "Zr": [[1.37, 0.408, 2.67], [5.357, 4.327, 6.857], [6.903, 1.058, 10.821], [2.117, 8.778, 4.474], [0.375, 1.23, 6.107], [2.568, 1.816, 8.262], [8.226, 3.763, 8.642], [0.364, 1.2, 10.623], [8.518, 9.663, 9.598], [6.008, 2.936, 3.978], [5.758, 7.08, 8.612], [3.89, 4.728, 9.512], [10.752, 6.981, 1.995], [2.273, 7.399, 10.919], [8.888, 3.801, 5.395], [3.793, 10.059, 9.716], [7.559, 6.547, 0.135], [9.26, 3.78, 0.647], [4.643, 0.483, 2.393], [0.282, 6.439, 5.892], [0.559, 4.277, 8.456], [1.934, 3.888, 0.695], [2.91, 7.617, 7.296], [7.834, 0.922, 6.567], [9.961, 9.345, 4.829]]}}, "structure_relaxed_by_dft": {"cubic_cell_side_angstrom": 10.921, "positions_angstrom": {"Hf": [[3.527, 5.67, 3.759], [8.567, 6.838, 7.633], [7.688, 9.099, 2.209], [6.019, 8.496, 5.15], [6.786, 6.086, 3.226], [8.325, 1.313, 2.8], [5.935, 4.01, 0.811], [4.372, 8.239, 2.176], [4.39, 0.022, 6.097], [0.524, 9.359, 8.264], [3.012, 2.506, 4.491], [0.263, 3.705, 3.133]], "N": [[8.845, 10.335, 3.377], [1.078, 8.48, 6.444], [7.611, 1.941, 4.733], [3.056, 9.896, 2.791], [6.356, 1.945, 2.053], [5.601, 5.694, 10.371], [9.61, 5.003, 7.214], [7.507, 7.778, 9.425], [2.742, 6.928, 2.177], [2.134, 5.465, 10.184], [7.1, 3.086, 10.263], [5.045, 7.062, 3.961], [0.731, 10.393, 4.463], [10.917, 5.0, 1.489], [7.678, 4.922, 1.614], [4.745, 1.316, 4.378], [0.515, 2.424, 1.406], [2.19, 8.554, 9.075], [7.758, 10.17, 0.477], [4.305, 3.999, 5.102], [4.253, 5.889, 7.7], [1.22, 2.992, 7.069], [1.683, 2.909, 9.783], [3.876, 9.03, 5.682]], "O": [[8.842, 1.721, 0.852], [5.259, 4.673, 2.721], [1.346, 5.992, 7.545], [0.491, 10.661, 1.076], [4.972, 0.291, 0.215], [7.633, 7.822, 4.022], [1.106, 0.309, 7.7], [0.196, 7.729, 3.884], [10.26, 10.62, 9.532], [6.321, 7.469, 1.631], [9.529, 2.235, 6.572], [2.357, 6.597, 5.135], [0.919, 2.079, 4.234], [3.985, 3.598, 0.378], [2.706, 1.188, 6.003], [9.525, 10.606, 6.398], [4.215, 0.387, 8.071], [8.888, 5.3, 10.05], [9.283, 3.064, 3.234], [2.995, 1.714, 2.482], [10.455, 4.947, 4.583], [9.957, 3.013, 9.607], [4.266, 3.177, 8.113], [9.812, 8.214, 8.512], [9.451, 7.524, 5.967], [6.991, 5.355, 7.918], [4.04, 8.531, 0.209], [6.776, 7.574, 6.727], [7.044, 2.876, 7.139], [2.26, 0.398, 9.969], [4.601, 8.658, 8.326], [7.503, 0.363, 8.773], [5.809, 9.695, 3.008], [7.121, 4.741, 4.832], [8.904, 7.55, 1.551], [6.393, 10.423, 5.982], [2.288, 4.112, 3.125], [0.458, 7.887, 0.415]], "Zr": [[1.327, 0.428, 2.644], [5.364, 4.335, 6.832], [6.884, 1.083, 10.815], [2.103, 8.769, 4.43], [0.379, 1.192, 6.094], [2.574, 1.795, 8.242], [8.217, 3.748, 8.637], [0.343, 1.199, 10.589], [8.488, 9.661, 9.572], [5.99, 2.926, 3.952], [5.754, 7.079, 8.62], [3.894, 4.698, 9.49], [10.792, 6.977, 1.993], [2.272, 7.375, 10.876], [8.863, 3.783, 5.381], [3.794, 10.045, 9.698], [7.594, 6.544, 0.148], [9.276, 3.779, 0.646], [4.605, 0.479, 2.376], [0.277, 6.431, 5.91], [0.578, 4.275, 8.452], [1.956, 3.846, 0.715], [2.921, 7.611, 7.258], [7.83, 0.91, 6.573], [9.907, 9.302, 4.833]]}}, "run_times": ["melt and quench on the learned potential PET-MAD-S 1.6 (with VASP's single points, to correct its pressure), 6 runs (99 to 102 atoms): 8,343 to 12,632 s each on 4 vCPUs (AMD EPYC).", "r²SCAN+rVV10 relaxation in VASP, 6 runs (99 to 102 atoms): 433 to 1,970 s each on 16 vCPUs (AMD EPYC, Intel Xeon).", "r²SCAN response to a field in VASP, 4 runs (99 to 102 atoms): 1,066 to 2,966 s each on 16 vCPUs (AMD EPYC, Intel Xeon).", "r²SCAN+rVV10 force constants in VASP, 4 runs (99 to 102 atoms): 770 to 927 s each on 16 vCPUs (AMD EPYC).", "r²SCAN+rVV10 elastic constants in VASP, 6 runs (99 to 102 atoms): 806 to 2,404 s each on 16 vCPUs (AMD EPYC, Intel Xeon).", "HSE06 levels in VASP, 4 runs (99 to 102 atoms): 327 to 380 s each on 16 vCPUs (AMD EPYC).", "r²SCAN optical spectrum in VASP, 4 runs (99 to 102 atoms): 482 to 1,195 s each on 16 vCPUs (AMD EPYC, Intel Xeon)."]}